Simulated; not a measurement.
{"formula": "K2PbCdF6", "space_group": "P2_1/c", "property": "electric field gradients and quadrupole couplings", "method": {"name": "r²SCAN", "program": "dft", "known_error": "In our tests on 74 crystals, 83 quadrupole couplings of various elements lay typically 10% from the measured ones, and within 25% four times in five, though small ones can be far off."}, "notes": ["The gradients are for atoms at rest. Vzz is the tensor's principal value of largest size. A coupling is the size of eQVzz/h, for the isotope's tabulated quadrupole moment Q (Stone, IAEA, INDC(NDS)-0833, 2021). A site's number counts its element's sites in the structure's order.", "Spin–orbit coupling is left out, which can move the gradients at and beside Pb. In our tests it moved some heavy elements' by next to nothing, and Bi's in Bi₂Se₃ by over half.", "We haven't compared a gradient at Pb with measurement, so the known error doesn't cover it.", "The remaining notes are on the crystal's structure and ground state.", "Without spin–orbit coupling, the gap in r²SCAN of a halide of Tl or Pb is typically about 10% too narrow.", "With spin–orbit coupling a gap in r²SCAN is usually too narrow, so it needn't be nearer the real one than the gap without."], "structure": {"cell": {"a": 6.228, "b": 6.441, "c": 10.786, "beta": 124.75}, "sites": [["K", "4e", 0.2685, 0.0541, 0.7509], ["Pb", "2a", 0, 0, 0], ["Cd", "2d", 0.5, 0, 0.5], ["F", "4e", 0.1546, 0.0453, 0.2625], ["F", "4e", 0.271, 0.6957, 0.0562], ["F", "4e", 0.3691, 0.2163, 0.0598]], "relaxed_in": "r²SCAN", "starting_structure": "a calculated one from the Alexandria database"}, "values": {"sites": {"K": {"Vzz_1e21_V_per_m2": -1.36, "asymmetry": 0.66, "Vzz_axis": "at 68° to its shortest bond (to F)", "isotope": "39K", "quadrupole_coupling_size_MHz": 1.98, "highest_NQR_line_MHz": 1.06}, "Pb": {"Vzz_1e21_V_per_m2": 3.68, "asymmetry": 0.59}, "Cd": {"Vzz_1e21_V_per_m2": 1.36, "asymmetry": 0.65}, "F1": {"Vzz_1e21_V_per_m2": 5.65, "asymmetry": 0.17}, "F2": {"Vzz_1e21_V_per_m2": 5.74, "asymmetry": 0.02}, "F3": {"Vzz_1e21_V_per_m2": 5.63, "asymmetry": 0.02}}}, "ground_state": {"method": "r²SCAN", "program": "dft", "energy_above_hull_meV_per_atom": 17, "magnetic_order": "none"}, "run_times": {"this_property": ["r²SCAN single point with electric field gradients (20 atoms, 120 k-points): 7 s on 16 vCPUs (AMD EPYC)."]}}